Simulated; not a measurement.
{"formula": "AgPdRhF6", "space_group": "P4_2nm", "property": "orbital make-up of the electronic states", "method": {"name": "r²SCAN, with Löwdin's projections of the states", "program": "our DFT code", "known_error": "In our tests on 61 crystals, our DFT code and VASP agreed within 0.05 eV on a centre and 1 point on a share nine times in ten, but another choice of orbitals often changes a share by 10 to 60% of itself, and typically moves a centre by 0.1 eV, or by 0.3 for an early metal's d and 0.7 for a metal's p."}, "notes": ["Our DFT code projects the states on free atoms' orbitals, made orthogonal by Löwdin's method, and our own script averages over energy, so counts and shares are approximate.", "A shell's centre is the mean energy of the middle 80% of its filled states, over all its element's atoms, and its marks are the means around their 10% and 90% points. Its count includes its share of the bonds, so a formally empty shell has one too.", "What a shell has below the lowest energy that is counted, as in the 2s bands of N, O and F, is left out, so its count can be short.", "Energies are from the valence-band top, and states are counted down to −12 eV. A shell may have gaps between its marks, so its centre is a mean and needn't be a level. Weight in a distant band can pull a mark far out, and the centre too.", "The shares of the highest filled and the lowest empty state are means over any states that are degenerate with them. Those within 0.3 eV can differ, since a flatter band nearby can outweigh that state.", "The rest of the states lies in shells that aren't named, such as most elements' outer s, or in no orbital, as between the atoms. Most metals' empty p shells aren't projected on, so their neighbours' counts and shares take in part of that weight.", "The remaining notes are on the crystal's structure and ground state.", "r²SCAN can choose the wrong magnetic order, or give one to a crystal that really has none."], "caution": "The crystal's structure or ground state is in some doubt; see the notes after the results.", "values": {"filled_shells": {"Ag 4d": {"electrons_per_atom": 9.8, "centre_eV": -1.08, "lower_mark_eV": -3.1, "upper_mark_eV": -0.2}, "Pd 4d": {"electrons_per_atom": 8.3, "centre_eV": -2.52, "lower_mark_eV": -5.8, "upper_mark_eV": -1.4}, "Rh 4d": {"electrons_per_atom": 7.1, "centre_eV": -2.16, "lower_mark_eV": -6.6, "upper_mark_eV": -0.3}, "F 2p": {"electrons_per_atom": 5.6, "centre_eV": -4.97, "lower_mark_eV": -6.6, "upper_mark_eV": -2.5}}, "shares_within_0.3_eV_of_the_valence_band_top_percent": {"Ag 4d": 56, "F 2p": 21, "Rh 4d": 18, "Pd 4d": 3, "the rest": 2}, "shares_within_0.3_eV_of_the_conduction_band_bottom_percent": {"Pd 4d": 65, "F 2p": 16, "Rh 4d": 12, "Ag 4d": 3, "the rest": 5}, "shares_of_the_highest_filled_state_percent": {"Ag 4d": 44, "Rh 4d": 26, "F 2p": 23, "Pd 4d": 5, "the rest": 2}, "shares_of_the_lowest_empty_state_percent": {"Pd 4d": 64, "Rh 4d": 16, "F 2p": 13, "Ag 4d": 1, "the rest": 6}}, "structure": {"cell": {"a": 5.005, "c": 10.162}, "sites": [["Ag", "2a", 0, 0, 0], ["Pd", "2a", 0, 0, 0.3292], ["Rh", "2a", 0, 0, 0.6656], ["F", "4c", 0.1763, 0.1763, 0.5123], ["F", "4c", 0.1914, 0.1914, 0.8109], ["F", "4c", 0.2184, 0.2184, 0.1719]], "relaxed_in": "r²SCAN", "starting_structure": "a calculated one from the Alexandria database"}, "ground_state": {"method": "r²SCAN", "program": "our DFT code", "energy_above_hull_meV_per_atom": 41, "magnetic_order": "antiferromagnetic"}, "notes_on_the_results": {"notes": ["The remaining notes are on the crystal's structure and ground state.", "Without a U, the gap in r²SCAN of a compound with moments on an open d shell can be several times too narrow."]}, "run_times": {"this_property": ["Our DFT code, r²SCAN single point with density of states (36 atoms, 54 k-points, 396-point k-mesh for the density of states, spin-polarised): 11 min on 16 vCPUs (AMD EPYC)."]}}